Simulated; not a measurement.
{"formula": "Sr2Mg3Bi4", "space_group": "Cmce", "property": "Bader charges", "method": {"name": "r²SCAN+rVV10, with Bader's analysis of the density", "program": "our DFT code", "known_error": "In our tests on over 100 crystals, our DFT code's and VASP's mean charges of an element differed by 0.01 e in the median, and by about 0.3 e at most, in perchlorates, where our DFT code's match a calculation with all the electrons."}, "notes": ["Sites are numbered by element in the order of the structure's list, and are given only where an element's atoms differ by 0.05 e or more.", "A Bader charge is not an oxidation state: in a salt it's usually smaller, and in an alloy it also counts how the atoms share the space.", "Our own script averages the atoms' charges, and gives any maximum of the density on a bond between two like atoms of a non-metal or metalloid to those atoms.", "Electrons between the atoms, as in an electride, count as an atom's unless the density has a maximum there.", "The values leave out spin–orbit coupling."], "structure": {"cell": {"a": 6.831, "b": 17.216, "c": 8.996}, "sites": [["Sr", "8f", 0, 0.1161, 0.4175], ["Mg", "4a", 0, 0, 0], ["Mg", "8e", 0.25, 0.2853, 0.25], ["Bi", "8e", 0.25, 0.4539, 0.25], ["Bi", "8f", 0, 0.1888, 0.0588]], "relaxed_in": "r²SCAN+rVV10", "starting_structure": "a calculated one from the Alexandria database"}, "values": {"mean_charges_e": {"Sr": 1.38, "Mg": 1.49, "Bi": -1.81}, "charges_of_unlike_sites_e": {"Mg1": 1.53, "Mg2": 1.47, "Bi1": -1.57, "Bi2": -2.05}, "mean_basin_volumes_Å3": {"Sr": 21.3, "Mg": 8.1, "Bi": 49.4}}, "ground_state": {"method": "r²SCAN+rVV10", "program": "our DFT code", "energy_above_hull_meV_per_atom": 63, "magnetic_order": "none"}, "run_times": {"this_property": ["Our DFT code, r²SCAN+rVV10 single point with Bader charges (18 atoms, 160 k-points): 36 s on 16 vCPUs (Intel Xeon)."]}}